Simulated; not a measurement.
{"formula": "ScNiPt4Ga2", "space_group": "P4/mmm", "property": "Bader charges", "method": {"name": "r²SCAN, with Bader's analysis of the density", "program": "our DFT code", "known_error": "In our tests on over 100 crystals, our DFT code's and VASP's mean charges of an element differed by 0.01 e in the median, and by about 0.3 e at most, in perchlorates, where our DFT code's match a calculation with all the electrons."}, "notes": ["Sites are numbered by element in the order of the structure's list, and are given only where an element's atoms differ by 0.05 e or more.", "A Bader charge is not an oxidation state: in a salt it's usually smaller, and in an alloy it also counts how the atoms share the space.", "Our own script averages the atoms' charges, and gives any maximum of the density on a bond between two like atoms of a non-metal or metalloid to those atoms.", "Electrons between the atoms, as in an electride, count as an atom's unless the density has a maximum there.", "The values leave out spin–orbit coupling."], "caution": "The crystal's structure or ground state is in some doubt; see the notes after the results.", "values": {"mean_charges_e": {"Sc": 1.66, "Ni": 0.27, "Pt": -0.82, "Ga": 0.68}, "charges_of_unlike_sites_e": {"Ga1": 0.86, "Ga2": 0.5}, "mean_basin_volumes_Å3": {"Sc": 9.1, "Ni": 10.6, "Pt": 18.7, "Ga": 11.4}}, "structure": {"cell": {"a": 4.019, "c": 7.279}, "sites": [["Sc", "1a", 0, 0, 0], ["Ni", "1d", 0.5, 0.5, 0.5], ["Pt", "4i", 0, 0.5, 0.2591], ["Ga", "1b", 0, 0, 0.5], ["Ga", "1c", 0.5, 0.5, 0]], "relaxed_in": "r²SCAN", "starting_structure": "a calculated one from the Open Quantum Materials Database"}, "ground_state": {"method": "r²SCAN", "program": "our DFT code", "energy_above_hull_meV_per_atom": 82, "magnetic_order": "ferromagnetic", "kind_of_order_is_decided_in_this_method": false}, "notes_on_the_results": {"notes": ["The remaining notes are on the crystal's structure and ground state.", "The magnetic order is undecided, since the lowest states are too close to rank with confidence. DFT often gives a metal weak moments that the real one lacks, so this one's may not be real.", "Spin–orbit coupling takes the ground state's largest spin moment from 0.17 to 0.09 μB."]}, "run_times": {"this_property": ["Our DFT code, r²SCAN single point with Bader charges (8 atoms, 800 k-points, spin-polarised): 2.4 min on 4 vCPUs (Intel Xeon)."]}}